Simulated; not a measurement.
{"step": "H2* → 2 H*", "covered_by": "Cl*, 9 in the cell, or 8.1 a nm²", "face": "CoSi₂(111)", "about": "Part of a network of reactions for the thermal atomic layer deposition of CoSi2 on itself. The slab was cut from the crystal at rev-vdW-DF2's lattice (a = 5.349 Å), and is 10.7 Å thick, with its lowest 50% of atoms held and Si outermost. In rev-vdW-DF2 it had the lowest surface energy of 18 endings of 9 low-index faces that aren't polar, each in its smallest cell, at chemical potentials midway between those of the film's equilibria with its two neighbouring solids. In rev-vdW-DF2's tests of this slab with Cl, CO and an adatom, a finer k-mesh than the energies' moved an energy of adsorption by up to 0.02 eV (1.6%), a wider cell (where the site was the same) by 0.01 eV (1.2%), and more held layers by 0.09 eV (7.5%), where the percentages are of those energies' mean size.", "method": "Plane-wave PAW DFT in our DFT code. rev-vdW-DF2 made the structures and vibrations, from starts that learned potentials proposed, and r²SCAN+rVV10, optB88-vdW and RPBE are single points on those structures. optB88-vdW is close kin to rev-vdW-DF2, so their agreement shows little. RPBE has no dispersion, so it binds large fragments too weakly, to the slab and to each other. A star marks what is adsorbed. Energies are electronic, with no zero-point energy unless they say so. PET-MAD ran with D3 dispersion. The slab is Co36Si72, with its lowest 54 atoms held, in a cell of 1.12 nm² by 27.5 Å, with a dipole correction. Its k-mesh is 2×2 shifted for structures and 3×3 shifted for energies, which are extrapolated from a Gaussian smearing of 0.2 eV. Each energy had a search for lower electronic states. rev-vdW-DF2's also tested for a magnet, and the other methods have spin only where it found one. In a bond or a structure the slab's atoms are marked (s) and the layer's (l), and z is from the slab's highest atom under the layer alone. Atoms count as bonded within 1.22 times the sum of their covalent radii plus 0.1 Å, and hollows of different stacking aren't told apart. Wavenumbers are with the slab held still, so by the reduced mass the stretch of a bond to one of its atoms is too low, by up to about half where that atom is much the lighter. The layer is held still too, so the stretch of a heavy atom's bond to one of its light atoms can be several times too low. The layer's copies are spectators, and whatever the equation names is added to them. Every structure has that same count, which stay whole on the slab but are arranged anew, and its energy is taken against the layer alone, as its own search arranged it, which needn't be the lowest way. What is added can squeeze the spectators into the rest of a small cell, which can cost more than on a wide face at this coverage. Only a metal atom that is added, bare or in a complex, may bond to spectators, and not if one of its ligands is their like. Any other bond to one counts as another species, and so as another step. Whether such a layer would form, or last at a process's temperature, isn't tested here. Each reactant and product is at its lowest found, in a cell of its own with the whole layer. But H2* was sought by landing the free molecule, so a lower form may lie behind a barrier. A path may pass through such a form, and the values still count from the given one.", "the_layer_alone_in_rev-vdW-DF2": {"copies_by_their_bonds": {"Cl to 1 Si": 9}, "it_rebuilds_the_face": "It moves atoms of the slab by up to about 0.9 Å."}, "search": "The learned potential PET-MAD began 18 scans and 40 guesses with the bonds half made, tried tops in 80 further arrangements of the spectators, and refined the lowest. A further search put DFT's top on the clean face among the spectators. DFT tried only the lowest few paths, and a lower one may exist. Moves between sites, of the spectators too, are taken to be faster than the step.", "known_errors": ["Against 15 barriers of small molecules on Ru, Rh, Ir and NiAl, derived from measurements (three are those of functionals that match molecular beams, one of them RPBE), the mean absolute error was 0.41 eV (46% of the mean size) in rev-vdW-DF2, 0.50 (55%) in r²SCAN+rVV10, 0.35 (39%) in optB88-vdW and 0.16 (18%) in RPBE. On average rev-vdW-DF2 put the 7 from the gas 0.56 eV (77%) too low, the 5 splittings on the surface 0.29 eV (31%) too low and the 3 recombinations 0.28 eV (22%) too high. In rev-vdW-DF2, 29 differences between them of over 0.2 eV (0.87 on average) were 58% off, and 86% had the right sign. So rev-vdW-DF2 missed our pass mark (0.2 eV and 25%, with differences under 50% off and 85% right in sign). RPBE met it. Trends between faces are barely tested. No measured case had a halogen, a precursor or a large ligand, or was on Mo or a silicide.", "That check is of clean faces. Among spectators only two values were checked, water's binding among O on Ru and CO's barrier to burning among O on Rh (with 0.44 of a layer, against the measured 0.5), and the mean absolute error was 0.18 eV (20% of the mean size) in rev-vdW-DF2, 0.33 (37%) in r²SCAN+rVV10, 0.18 (21%) in optB88-vdW and 0.27 (30%) in RPBE. These are too few for a pass.", "A lower arrangement may exist. A fragment that is no step's reactant has seldom had such a start.", "Of 161 random states and tops on covered faces, a search twice as long from another seed found one lower by over 0.1 eV for 29 (18%), by 1.12 eV at most, and only a higher one for 25. It found one for 1 of the 2 that had none.", "In 14 random cases with no spin in the narrower cells, VASP's r²SCAN+rVV10 gave the saddles' heights over their two ends within 0.008 eV of this program's on average (1.0% of their mean size), and 0.04 eV at worst."], "outcome": "The top is a saddle that was converged on DFT's forces, with a negative curvature along its mode. DFT relaxations from its two sides gave the structures before and after it. Those could stop at 0.05 eV/Å, so either may be a shelf and no true minimum. It's the highest point of a path of several stages, not all of which DFT followed. The reactants are still whole on both sides of this saddle, so it only changes how they're bound. A further search went on from there towards the products, and its top lies 0.64 eV lower in rev-vdW-DF2, though that is no converged saddle.", "top_above_the_reactants_eV": {"covered": {"rev-vdW-DF2": 1.04, "r²SCAN+rVV10": 1.06, "optB88-vdW": 1.05, "RPBE": 1.37, "range": "0.33 eV, 29% of their mean size (0.02 eV without RPBE)"}, "clean": {"rev-vdW-DF2": 0.56, "r²SCAN+rVV10": 0.4, "optB88-vdW": 0.62, "RPBE": 0.66}}, "top_above_the_free_molecule_eV": {"covered": {"rev-vdW-DF2": 1.0, "r²SCAN+rVV10": 1.02, "optB88-vdW": 0.99, "RPBE": 1.38, "range": "0.39 eV, 36% of their mean size (0.03 eV without RPBE)", "signs": "agree"}, "clean": {"rev-vdW-DF2": 0.51, "r²SCAN+rVV10": 0.36, "optB88-vdW": 0.55, "RPBE": 0.67}}, "top_above_the_products_eV": {"covered": {"rev-vdW-DF2": 1.37, "r²SCAN+rVV10": 1.71, "optB88-vdW": 1.19, "RPBE": 1.44, "range": "0.52 eV, 36% of their mean size (0.52 eV without RPBE)"}, "clean": {"rev-vdW-DF2": 1.22, "r²SCAN+rVV10": 1.37, "optB88-vdW": 1.17, "RPBE": 1.21}}, "reaction_energy_eV": {"covered": {"rev-vdW-DF2": -0.33, "r²SCAN+rVV10": -0.65, "optB88-vdW": -0.15, "RPBE": -0.07, "range": "0.58 eV, 193% of their mean size (0.50 eV without RPBE)", "signs": "agree"}, "clean": {"rev-vdW-DF2": -0.66, "r²SCAN+rVV10": -0.96, "optB88-vdW": -0.55, "RPBE": -0.55}}, "rise_of_the_top_from_the_clean_face_eV": {"rev-vdW-DF2": 0.49, "r²SCAN+rVV10": 0.66, "optB88-vdW": 0.43, "RPBE": 0.71, "range": "0.28 eV, 49% of their mean size (0.23 eV without RPBE)", "signs": "agree"}, "rates": {"about": "By transition-state theory, at kT/h over the highest in free energy of the top and the two sides, with no tunnelling, diffusion or count of equivalent paths. Where two fragments meet, a constant is per site, and is to be multiplied by both coverages. The adsorbate's atoms vibrate harmonically on a rigid slab, with imaginary modes and those under 50 cm⁻¹ raised to that, which understates the entropy of what is loosely bound. They leave out the layer's own vibrations and the entropy of its arrangements.", "°C": [200, 300, 400], "forward": {"rev-vdW-DF2_zero_point_change_to_the_top_eV": 0.05, "rev-vdW-DF2_prefactor_over_the_top_at_300_°C_per_s": "5.8e+10", "log10_rate_constant_per_s": {"rev-vdW-DF2": [-0.7, 1.2, 2.6], "r²SCAN+rVV10": [-0.9, 1.1, 2.4], "optB88-vdW": [-0.8, 1.2, 2.5], "RPBE": [-4.3, -1.7, 0.1], "range": [3.6, 2.9, 2.5], "range_without_RPBE": [0.2, 0.1, 0.2]}}, "backward": {"rev-vdW-DF2_zero_point_change_to_the_top_eV": -0.01, "rev-vdW-DF2_prefactor_over_the_top_at_300_°C_per_s": "1.9e+13", "log10_rate_constant_per_s": {"rev-vdW-DF2": [-1.3, 1.3, 3.1], "r²SCAN+rVV10": [-4.9, -1.6, 0.6], "optB88-vdW": [0.6, 2.9, 4.5], "RPBE": [-2.0, 0.7, 2.7], "range": [5.5, 4.5, 3.9], "range_without_RPBE": [5.5, 4.5, 3.9]}}, "from_the_gas": {"about": "Of an ideal gas that is trapped at every collision, and then either leaves or takes this step, on 15 sites a nm². It assumes a free way to where the path begins, which may be a ready hole in the layer, so the real chance may be orders of magnitude lower.", "collisions_per_site_and_s_at_10_Pa": [57000.0, 52000.0, 48000.0], "log10_chance_per_collision_if_the_way_in_is_free": {"rev-vdW-DF2": [-12.5, -10.5, -9.0], "r²SCAN+rVV10": [-12.8, -10.7, -9.2], "optB88-vdW": [-12.4, -10.4, -9.0], "RPBE": [-16.5, -13.8, -11.9], "range": [4.1, 3.4, 2.9], "range_without_RPBE": [0.4, 0.3, 0.2]}}}, "in_rev-vdW-DF2": {"apart": {"H2*": "it lies clear of the slab", "H*": "H to 1 Co"}, "along_the_path": {"before": {"eV_against_the_top_on_the_structures_mesh": -1.04, "parting_H1–H2_Å": 0.75, "bonded": "it lies clear of the slab"}, "top": {"eV_against_the_top_on_the_structures_mesh": 0.0, "parting_H1–H2_Å": 0.77, "bonded": "no bond to the slab"}, "after": {"eV_against_the_top_on_the_structures_mesh": -0.71, "parting_H1–H2_Å": 0.92, "bonded": "H to 1 Co (×2)"}}, "at_the_top": {"bonds_to_the_slab_Å": "none, and the nearest contact is 1.99 Å", "own_bonds_Å": {"H1–H2": 0.77}, "bader_charge_e": -0.01, "bader_charges_e": {"H1": -0.09, "H2": 0.08}, "work_function_eV": {"the_layer_alone": 5.96, "with_it": 5.86}, "wavenumbers_cm-1": "247i 174 345 571 600 3898", "to_the_nearest_spectators_Å": ["H2–Cl(l) 2.39", "H1–Cl(l) 2.63", "H1–Cl(l) 2.67"], "structure_Å": "H1 0.00 0.00 1.36; H2 -0.08 0.39 2.01; Cl(l) -0.09 2.78 2.08; Cl(l) 2.25 -1.16 2.09; Cl(l) -2.32 -1.09 2.08"}}, "notes": ["On the clean face, the saddle's mode hardly changes the reacting H–H distance, so it's mainly another motion, such as a turn, a slide or an approach to the slab."], "notes_on_the_results": {"doubts": ["H2*, with the layer, moves an atom of the slab by about 0.93 Å, so it doesn't simply lie on the face as that was cut.", "H*, with the layer, moves an atom of the slab by about 0.94 Å, so it doesn't simply lie on the face as that was cut.", "The top, with the layer, moves an atom of the slab by about 0.9 Å, so it doesn't simply lie on the face as that was cut."]}, "run_times": ["a search for a fragment's layers with the learned potential PET-MAD (126 atoms): 2,509 s on 16 vCPUs (AMD EPYC).", "anneals by molecular dynamics, and relaxations with a learned potential, and not DFT (117 atoms): 111 s on one shared H100.", "relaxations with a learned potential, and not DFT (117 atoms): 1 s on one shared H100.", "rev-vdW-DF2 relaxation of a slab in our DFT code, 3 runs (117 atoms): 76 to 165 s each on 16 vCPUs (AMD EPYC).", "rev-vdW-DF2 single point on a slab in our DFT code, with a search for lower electronic states, 3 runs (117 to 119 atoms): 38 to 604 s each on 16 vCPUs (AMD EPYC, Intel Xeon).", "a search for a fragment's poses with the learned potential PET-MAD (110 atoms): 230 s on 16 vCPUs (AMD EPYC).", "a search for a step's saddles with the learned potential PET-MAD, 4 runs (110 to 119 atoms): 1,334 to 4,034 s each on 16 vCPUs (AMD EPYC, Intel Xeon).", "a search for a fragment's poses among spectators with the learned potential PET-MAD (119 atoms): 341 s on 16 vCPUs (AMD EPYC).", "rev-vdW-DF2 search for a saddle and its ends in our DFT code, with the learned potential PET-MAD choosing the steps, 2 runs (119 atoms): 1,062 to 1,823 s each on 16 vCPUs (Intel Xeon).", "r²SCAN+rVV10 single point on a slab in our DFT code, with a search for lower electronic states, 2 runs (117 to 119 atoms): 190 to 392 s each on 16 vCPUs (AMD EPYC, Intel Xeon).", "optB88-vdW single point on a slab in our DFT code, with a search for lower electronic states, 2 runs (117 to 119 atoms): 70 to 78 s each on 16 vCPUs (AMD EPYC).", "RPBE single point on a slab in our DFT code, with a search for lower electronic states, 2 runs (117 to 119 atoms): 57 to 61 s each on 16 vCPUs (AMD EPYC).", "rev-vdW-DF2 force constants of an adsorbate by finite differences in our DFT code (119 atoms): 234 s on 16 vCPUs (AMD EPYC)."]}